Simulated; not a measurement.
{"formula": "NaLuS2", "space_group": "R-3m", "property": "the band gap in LAK, TASK, mTASK or HLE17, semilocal stand-ins for a hybrid", "method": {"name": "a meta-GGA made for gaps, starting from the crystal as relaxed in r²SCAN", "program": "VASP 6.6.1", "settings": {"functional": "TASK"}, "run_in": "TASK", "in_general": "Each meta-GGA is self-consistent on the ground state's structure and magnetic order, without spin–orbit coupling. Against measured gaps, our mean signed errors for s–p semiconductors and for insulators over 4.5 eV were: TASK +0.1 and −0.5 eV, mTASK +0.4 and +0.5, LAK −0.2 and −2.4, HLE17 −0.3 and −1.7, and r²SCAN −0.6 and −2.5. All were low for oxides with empty d shells, and TASK averaged −0.7 in oxides and fluorides. VASP gives the levels, and our own scripts find the band edges. Any check in GPAW calls Libxc through a wrapper of our own for LAK and HLE17, and makes some of its PAW files afresh."}, "values": {"band_gap_in_TASK_in_eV": 3.54, "excess_of_the_least_direct_gap_over_the_band_gap_in_TASK_in_eV": 1.01}, "structure": {"cell": {"a": 3.886, "c": 19.825}, "sites": [["Na", "3a", 0, 0, 0], ["Lu", "3b", 0, 0, 0.5], ["S", "6c", 0, 0, 0.2414]], "relaxed_in": "r²SCAN", "starting_structure": "a measured one from the Crystallography Open Database"}, "notes_on_the_results": {"notes": ["Band gap in TASK, by VASP, on the structure that r²SCAN gave: 3.54 eV, indirect, from Γ to the zone-boundary point k = (0, 0.5, 1). The least direct gap is 4.55 eV, at the zone-boundary point k = (0, 0.5, 1). Here k is in the reciprocal axes of the conventional cell.", "Band gap in r²SCAN itself, by our DFT code in the ground state: 2.68 eV, indirect, from Γ to the zone-boundary point k = (0, 0.5, 1)."]}, "run_times": {"this_calculation": ["VASP, TASK ground state and band-edge search (4 atoms, 108 k-points): 61 s on 16 vCPUs (Intel Xeon)."]}}